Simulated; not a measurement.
{"formula": "InGaSnF6", "space_group": "P3m1", "property": "large polarons", "method": {"name": "r²SCAN+rVV10, by Fröhlich's model and Feynman's solution of it, from the band masses, the Born charges and the vibrations at Γ, with the response to a field in r²SCAN", "program": "dft", "known_error": "In our tests on six simple semiconductors and halides, the electrons' coupling lay within 20% of the value that follows from measurements in five (listed by Devreese, arXiv:cond-mat/0004497) and was half of it in CuCl (whose measured phonon we took from memory), and holes, edges of d or f bands and compounds of Pb, Bi or Po weren't tested."}, "notes": ["The values leave out spin–orbit coupling.", "The remaining notes are on the crystal's structure and ground state.", "The gap of a halide in r²SCAN+rVV10 is typically 25 to 35% too narrow, by our tests."], "caution": "Some of these results are doubtful; see the notes after them.", "structure": {"cell": {"a": 5.692, "c": 4.987}, "sites": [["In", "1a", 0, 0, 0], ["Ga", "1b", "1/3", "2/3", 0.4426], ["Sn", "1c", "2/3", "1/3", 0.5212], ["F", "3d", 0.174, 0.826, 0.6454], ["F", "3d", 0.4981, 0.5019, 0.2327]], "relaxed_in": "r²SCAN+rVV10", "starting_structure": "a calculated one from the Alexandria database"}, "values": {"electron_frohlich_coupling": null, "electron_polaron_binding_meV": null, "electron_polaron_mass_m_e": null, "hole_frohlich_coupling": null, "hole_polaron_binding_meV": null, "hole_polaron_mass_m_e": null, "mean_longitudinal_polar_phonon_meV": null}, "ground_state": {"method": "r²SCAN+rVV10", "program": "dft", "energy_above_hull_meV_per_atom": 80, "magnetic_order": "none"}, "notes_on_the_results": {"notes": ["A vibration at Γ is too near zero to tell whether the crystal would distort. It lies at 24i cm⁻¹, and its kinetic energy is 69% F and 28% Sn. The model can't be solved with that vibration. ε∞, which doesn't depend on the vibrations, is 3.16.", "The remaining notes are on the crystal's structure and ground state.", "The crystal's relaxation began in space group P3 with 9 atoms in the primitive cell, and ended within 0.03 Å of the higher symmetry of space group P3m1."]}, "run_times": {"this_property": ["r²SCAN+rVV10 finite-difference Γ-point phonons with their ground state (9 atoms, 80 k-points): 32 s on 16 vCPUs (Intel Xeon).", "r²SCAN DFPT permittivity and Born charges with their ground state (9 atoms, 80 k-points, further k-points of its own for the field's response): 10 s on 16 vCPUs (AMD EPYC).", "r²SCAN+rVV10 single point with band energies, 2 runs (9 atoms, 80 k-points): 9 s (bands at 134 k-points) and 10 s (bands at 133 k-points) on 16 vCPUs (Intel Xeon).", "r²SCAN+rVV10 single point with band energies (9 atoms, 80 k-points, bands at 1 k-point): 5 s on 4 vCPUs (Intel Xeon).", "Together these used 17 vCPU-minutes."]}}